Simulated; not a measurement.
{"formula": "CrSnO4", "space_group": "I-4m2", "property": "orbital make-up of the electronic states", "method": {"name": "r²SCAN+U (U = 1 eV on Cr), with Löwdin's projections of the states", "program": "our DFT code", "known_error": "In our tests on eleven compounds of Cr to Ni, VASP's U, which acts on other orbitals than our DFT code's, gave the d states 1 to 9 points more of the valence edge, in one made the lowest empty state another band's, and moved the d states' centre up by up to 0.4 eV and the anion's p down by up to 0.6 in the five where those were compared, while another choice of orbitals often changes a share by 10 to 60% of itself."}, "notes": ["Our DFT code projects the states on free atoms' orbitals, made orthogonal by Löwdin's method, and our own script averages over energy, so counts and shares are approximate.", "A shell's centre is the mean energy of the middle 80% of its filled states, over all its element's atoms, and its marks are the means around their 10% and 90% points. Its count includes its share of the bonds, so a formally empty shell has one too.", "What a shell has below the lowest energy that is counted, as in the 2s bands of N, O and F, is left out, so its count can be short.", "Energies are from the Fermi level, and states are counted down to −12 eV, or −17 for Sn 5s. A shell may have gaps between its marks, so its centre is a mean and needn't be a level. Weight in a distant band can pull a mark far out, and the centre too.", "The U lowers the filled states of the shell that it acts on and raises the empty ones, so these figures depend on its size.", "Densities of states are of both spins, and are converged to about 5%, except beside narrow peaks and in dips. Those at the Fermi level are averaged over about 0.1 eV, so beside a steep edge they take in its tail.", "The rest of the states lies in shells that aren't named, such as most elements' outer s, or in no orbital, as between the atoms. Most metals' empty p shells aren't projected on, so their neighbours' counts and shares take in part of that weight.", "These states are calculated without spin–orbit coupling, which would split Sn 5p.", "The remaining notes are on the crystal's structure and ground state.", "r²SCAN+U can choose the wrong magnetic order, or give one to a crystal that really has none."], "caution": "The crystal's structure or ground state is in some doubt; see the notes after the results.", "structure": {"cell": {"a": 3.8, "c": 10.064}, "sites": [["Cr", "2a", 0, 0, 0], ["Sn", "2c", 0, 0.5, 0.25], ["O", "4e", 0, 0, 0.1927], ["O", "4f", 0, 0.5, 0.035]], "relaxed_in": "r²SCAN+U (U = 1 eV on Cr)", "starting_structure": "a calculated one from the Alexandria database"}, "values": {"filled_shells": {"Cr 3d": {"electrons_per_atom": 3.9, "centre_eV": -3.01, "lower_mark_eV": -5.5, "upper_mark_eV": -0.5}, "Sn 5s": {"electrons_per_atom": 0.6, "centre_eV": -6.89, "lower_mark_eV": -8.5, "upper_mark_eV": -3.3}, "Sn 5p": {"electrons_per_atom": 0.8, "centre_eV": -4.61, "lower_mark_eV": -6.4, "upper_mark_eV": -2.1}, "O 2p": {"electrons_per_atom": 4.9, "centre_eV": -3.17, "lower_mark_eV": -5.9, "upper_mark_eV": -1.1}}, "states_at_the_fermi_level_per_eV_per_atom": 0.054, "mean_states_per_eV_per_atom_in_ranges_from_the_fermi_level": {"−1.5 to 0 eV": 0.52, "−0.3 to 0 eV": 0.06, "0 to 0.3 eV": 0.097, "0 to 1.5 eV": 0.11}, "shares_at_the_fermi_level_percent": {"O 2p": 54, "Cr 3d": 43, "Sn 5p": 1, "the rest": 2}, "states_at_the_fermi_level_per_eV_per_atom_of_its_element": {"Cr 3d": 0.14, "Sn 5s": 0.0, "Sn 5p": 0.002, "O 2p": 0.044}}, "ground_state": {"method": "r²SCAN+U", "program": "our DFT code", "energy_above_hull_meV_per_atom": 162, "magnetic_order": "ferromagnetic", "kind_of_order_is_decided_in_this_method": false}, "notes_on_the_results": {"notes": ["Within 1.5 eV of the Fermi level the density of states, per eV and atom and averaged over about 0.1 eV, is highest (0.85) at −1.40 eV. Within 1.5 eV of the Fermi level it is lowest (0.005) at +1.30 eV.", "The remaining notes are on the crystal's structure and ground state.", "Another structure of this formula, one from Alexandria in space group P2_1/c, lies 93 meV per atom below the crystal.", "The magnetic order is undecided, since the lowest states are too close to rank with confidence.", "The Cr ions lie on a symmetry axis and, by a rough count from the net moment, may have their d level partly filled, and no run started from a Jahn–Teller distortion that alternates from ion to ion. So r²SCAN+U could have missed a gap that needs such a distortion, or an order of the orbitals or charges.", "The electrons with a U may settle in several states, and this is the lowest that a search found in this cell.", "The crystal comes out as a metal with its U, which suits insulators: a U favours moments, and an order of charges or orbitals that would open a gap can be missed."]}, "run_times": {"this_property": ["Our DFT code, r²SCAN+U single point with density of states (6 atoms, 10×10×10 k-mesh, 19×19×19 k-mesh for the density of states, spin-polarised): 52 s on 16 vCPUs (Intel Xeon)."]}}